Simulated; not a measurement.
{"formula": "MoBr3", "space_group": "P6_3/mcm", "property": "relaxed structure and ground state", "method": {"name": "r²SCANh", "program": "dft", "in_general": "The crystal is relaxed with density functional theory in a plane-wave PAW code, using r²SCANh, a hybrid of r²SCAN with a tenth of exact exchange, with spin. DFT starts from a learned potential's guess (PET-MAD or PET-OMat) where that lies near the starting structure, and from the starting structure too where the guess goes far. A few collinear magnetic orders are tried wherever a moment survives, and the relaxation keeps the starting symmetry unless such an order lowers it. All this is at 0 K, for perfectly ordered crystals, without zero-point energy, spin–orbit coupling, a Hubbard U or long-range dispersion forces. Here r²SCAN relaxes each crystal first and searches its magnetic orders. r²SCANh then relaxes it again on a coarser k-mesh, and its energy is corrected to the usual mesh by the change that r²SCAN shows between the two. That leaves an error of about 2 meV per atom in an insulator, and up to 20 in a metal. Where both functionals give a crystal no moments and a gap of over 0.15 eV, and r²SCAN shows that the coarser mesh displaces its structure, that is corrected in the same way."}, "structure": {"cell": {"a": 6.837, "c": 6.262}, "sites": [["Mo", "2b", 0, 0, 0], ["Br", "6g", 0.303, 0, 0.25]], "relaxed_in": "r²SCANh", "starting_structure": "a measured one from the Crystallography Open Database", "before_relaxation": {"space_group": "Pmmn", "origin_choice": 2, "cell": {"a": 6.077, "b": 11.442, "c": 6.605}, "sites": [["Mo", "4f", 0.0135, 0.25, 0.2461], ["Br", "2a", 0.25, 0.25, 0.9273], ["Br", "2b", 0.25, 0.75, 0.4427], ["Br", "4e", 0.25, 0.0896, 0.4069], ["Br", "4e", 0.25, 0.5955, 0.9082]]}}, "values": {"volume_Å3_per_atom": 31.69, "density_g_per_cm3": 4.4, "formation_energy_eV_per_atom": -0.882, "band_gap_eV": 2.97, "least_direct_gap_eV": 2.99, "magnetic_order": "antiferromagnetic", "net_spin_moment_μB_per_formula_unit": 0.0, "largest_atomic_spin_moment_μB": 2.07}, "measured": ["Measured at 298 K, in space group Pmmn: a = 6.077 Å, b = 11.442 Å and c = 6.605 Å (Merlino et al., Chemistry of Materials, 2004; COD 4000455). The relaxed volume is 10.4% larger. The relaxed crystal is more symmetric than the measured one: its cell's shape differs by strains of up to 0.3%, and its atoms are displaced by up to 0.13 Å. The measured crystal has twice as many atoms in its primitive cell."], "notes_on_the_results": {"notes": ["Relaxed MoBr₃: space group P6_3/mcm, 8 atoms in the primitive cell, 31.69 Å³ per atom, 4.40 g/cm³", "The crystal began in space group Pmmn with 16 atoms in the primitive cell, and ended within 0.03 Å of this higher symmetry.", "Neighbours: Mo has 6 Br at 2.60 Å and 2 Mo at 3.13 Å [MoBr₆ octahedron]. Br has 2 Mo at 2.60 Å (74° apart).", "The strongest bonds, judged by their lengths, form chains, and the shortest contact between those is Br–Br at 4.13 Å.", "DFT ends in this structure both from the starting structure and from a learned potential's guess. Those two relaxations were in r²SCAN, from whose result r²SCANh went on.", "Formation energy: −0.882 eV per atom, from bcc Mo (space group Im-3m) and solid Br₂ (space group Cmce).", "Magnetism: antiferromagnetic, with no net moment. Spins are opposed in all of the Mo–Mo pairs at 3.13 Å. The spins form alternating (012) layers, 2.8 Å apart. The moments within atomic spheres, whose radii are about 0.4 of each atom's shortest bond and so grow with it, are Mo ±2.07 μB. r²SCAN searched the magnetic orders from 24 collinear starts, and its best with opposed spins was then relaxed in r²SCANh, as were parallel spins. In r²SCANh it lies 188 meV per Mo below them. Their moments differ in size, with 1.47 μB on an atom of Mo for parallel spins and 2.07 for opposed, so they may differ in their spin state too. So that difference isn't given as the energy between orders.", "r²SCAN had relaxed the crystal to 31.34 Å³ per atom.", "Band gap (r²SCANh): 2.97 eV, indirect. The least direct gap is 2.99 eV. That is in the zone of the magnetic cell, which is twice as large as the crystal's primitive cell and folds its bands. On this structure r²SCAN's gap is 2.04 eV, and direct."]}, "run_times": {"this_calculation": ["r²SCAN single point, 21 runs (16 atoms): from 8 s (30 k-points, light settings) to 25 s (36 k-points, spin-polarised, light settings) on 4 vCPUs (AMD EPYC), summing to 5.8 min.", "r²SCAN single point, 35 runs (spin-polarised): from 6 s (32 atoms, 15 k-points, light settings) to 27 s (32 atoms, 12 k-points, light settings) on 16 vCPUs, summing to 7.6 min.", "r²SCAN relaxation, 21 runs: from 8 s (16 atoms, 80 k-points, 2 steps) to 3.1 min (32 atoms, 40 k-points, spin-polarised, 2 steps) on 16 vCPUs, summing to 14 min.", "r²SCAN single point (16 atoms, 24 k-points, spin-polarised, light settings): 51 s on 4 vCPUs (AMD EPYC).", "r²SCANh single point, 2 runs (16 atoms, 18 k-points, spin-polarised): 41 to 88 s each on 16 vCPUs.", "PBEsol+U single point, 6 runs (16 atoms, 8 k-points, spin-polarised): 7 to 17 s each on 4 vCPUs (AMD EPYC), summing to 76 s.", "r²SCANh single point, 2 runs (16 atoms, 18 k-points, spin-polarised): 2.1 to 5.1 min each on 16 vCPUs (AMD EPYC).", "PBEsol+U single point (16 atoms, 8 k-points, spin-polarised): 7 s on 4 vCPUs (AMD EPYC).", "PBEsol+U search for the lowest filling of the orbitals (16 atoms, 8 k-points, spin-polarised, light settings): 2.1 min on 4 vCPUs (AMD EPYC).", "r²SCANh relaxation, 2 runs (16 atoms, 18 k-points, spin-polarised): 1.8 min (6 steps) and 2.6 min (7 steps) on 16 vCPUs.", "r²SCAN single point with band energies, 5 runs (16 atoms, 72 k-points, spin-polarised): from 17 s (bands at 6 k-points) to 60 s (bands at 8 k-points) on 16 vCPUs, summing to 2.9 min.", "r²SCANh single point with band energies (16 atoms, 18 k-points, bands at 3 k-points, spin-polarised): 93 s on 16 vCPUs (Intel Xeon).", "Together these used 11 vCPU-hours."]}}